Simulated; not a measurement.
{"formula": "La3Au2Zn3", "space_group": "Cmcm", "property": "relaxed structure and formation energy", "method": {"name": "r²SCAN", "program": "our DFT code", "known_error": "On alloys and other crystals with few anions or none in our tests, it missed measured formation enthalpies by 0.05 eV per atom and volumes by 1.5% on average. Its competing phases and elements may have used any of our builds. Put on one zero, their energies agreed within 0.13 meV per atom in nine of ten, but about one magnetic run in fifty ended in another state."}, "notes": ["A learned potential took the relaxation's first steps, and DFT finished it. No distortion of lower symmetry was looked for, except any that an order of spins or orbitals brings, so the crystal may be unstable against one.", "The values with spin–orbit coupling rest on a further run, with no atom moved. All the others leave it out. In our tests on six compounds, our DFT code and VASP differed by 0.01 eV per atom on average in the coupling's effect on the formation energy.", "The hull is built from a list of measured and predicted phases of these elements, in the same method. Most of those were relaxed by a learned potential and then loosely by DFT, which in a few left the potential's cell as it was.", "In our tests the cohesive energies of 22 transition metals missed by 0.4 eV per atom on average, and a compound carries its elements' errors in proportion.", "The states at the Fermi level are averaged over about 0.1 eV.", "A label such as La1 counts that element's sites, in the structure's order.", "The formation energy is relative to double hcp La, fcc Au and hcp Zn.", "Our list of phases has no other structure of this formula, so none was compared."], "values": {"formation_energy_eV_per_atom": -0.609, "energy_above_hull_meV_per_atom": 38, "cohesive_energy_eV_per_atom": 3.49, "band_gap_eV": 0.0, "states_at_fermi_level_per_eV_per_atom": 0.79, "unenhanced_sommerfeld_coefficient_mJ_per_K2_per_mol_of_atoms": 1.87, "density_g_per_cm3": 8.55, "volume_Å3_per_atom": 24.45, "magnetic_order": "none", "formation_energy_with_spin_orbit_eV_per_atom": -0.628, "band_gap_with_spin_orbit_eV": 0.0, "states_at_fermi_level_with_spin_orbit_per_eV_per_atom": 0.79, "dimensions_of_bonding": 3, "is_polar": false, "nearest_neighbours_Å": {"Zn–Zn": 2.56, "Au–Zn": 2.67, "La–Zn": 3.13, "La–Au": 3.18}, "neighbours": {"La1": "5 Zn (1 at 3.13, 2 at 3.22 and 2 at 3.24 Å), 4 Au at 3.29 Å and 2 La at 3.77 Å", "La2": "4 Au (1 at 3.18, 2 at 3.19 and 1 at 3.34 Å), 7 Zn (3 at 3.23, 2 at 3.33 and 2 at 3.39 Å) and 2 La at 3.77 and 3.90 Å", "Au": "4 Zn (2 at 2.67, 1 at 2.72 and 1 at 3.37 Å) and 6 La at 3.18 to 3.34 Å", "Zn1": "2 Au at 2.72 Å (110° apart) and 7 La (1 at 3.13, 2 at 3.22 and 4 at 3.39 Å)", "Zn2": "1 Zn at 2.56 Å, 3 Au (2 at 2.67 and 1 at 3.37 Å) and 6 La (3 at 3.23, 1 at 3.24 and 2 at 3.33 Å)"}, "lowest_mixture_of_other_formulas": [{"formula": "LaZn2", "space_group": "Imma", "share_of_atoms": 0.375, "formation_energy_eV_per_atom": -0.4, "structure_is_from": "the Materials Project"}, {"formula": "LaAuZn", "space_group": "Pnma", "share_of_atoms": 0.375, "formation_energy_eV_per_atom": -0.725, "structure_is_by_analogy": true}, {"formula": "LaAu", "space_group": "Cmcm", "share_of_atoms": 0.25, "formation_energy_eV_per_atom": -0.9, "structure_is_from": "the Materials Project"}], "energy_above_that_mixture_meV_per_atom": 38}, "structure": {"cell": {"a": 4.61, "b": 10.76, "c": 15.772}, "sites": [["La", "4c", 0, 0.119, 0.25], ["La", "8f", 0, 0.3887, 0.0975], ["Au", "8f", 0, 0.3161, 0.6083], ["Zn", "4c", 0, 0.8283, 0.25], ["Zn", "8f", 0, 0.0988, 0.0453]], "relaxed_in": "r²SCAN", "before_relaxation": {"source": "a calculated one from the Alexandria database", "space_group": "Cmcm", "cell": {"a": 4.666, "b": 10.85, "c": 15.537}, "sites": [["La", "4c", 0, 0.1291, 0.25], ["La", "8f", 0, 0.3961, 0.1], ["Au", "8f", 0, 0.3084, 0.606], ["Zn", "4c", 0, 0.8396, 0.25], ["Zn", "8f", 0, 0.1043, 0.0422]]}}, "notes_on_the_results": {"notes": ["No lower state came from starting with parallel or opposed spins."]}, "run_times": {"relaxation_and_ground_state": ["The learned potential PET-MAD, first guess at the structure, which DFT may not use (16 atoms): 9 s on 4 vCPUs (Intel Xeon).", "Our DFT code, r²SCAN single point, 2 runs (16 atoms): 16 s (96 k-points, light settings) and 62 s (30 k-points, spin-polarised) on 4 vCPUs.", "Our DFT code, r²SCAN single point, 9 runs: from 14 s to 50 s (both of those: 16 atoms, 96 k-points, spin-polarised, light settings) on 16 vCPUs, summing to 3.7 min.", "Our DFT code, r²SCAN relaxation (16 atoms, 120 k-points, 7 steps): 28 s on 16 vCPUs (AMD EPYC).", "Our DFT code, r²SCAN single point with band energies (16 atoms, 120 k-points, bands at 150 k-points): 26 s on 16 vCPUs (AMD EPYC).", "Our DFT code, r²SCAN single point with density of states (16 atoms, 54 k-points, 432-point k-mesh for the density of states): 13 s on 16 vCPUs (AMD EPYC).", "Our DFT code, r²SCAN+SOC single point with density of states (16 atoms, 54 k-points, 432-point k-mesh for the density of states): 1.8 min on 16 vCPUs (Intel Xeon).", "Together these used 1.9 vCPU-hours."]}}